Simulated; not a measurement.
{"formula": "HfRhZn2", "space_group": "Pmmn", "property": "relaxed structure and formation energy", "method": {"name": "r²SCAN", "program": "dft", "known_error": "On alloys and other crystals with few anions or none in our tests, it missed measured formation enthalpies by 0.05 eV per atom and volumes by 1.5% on average. Its competing phases and elements may have used any of our builds. Put on one zero, their energies agreed within 0.13 meV per atom in nine of ten, but about one magnetic run in fifty ended in another state."}, "notes": ["A learned potential took the relaxation's first steps, and DFT finished it. No distortion of lower symmetry was looked for, except any that an order of spins or orbitals brings, so the crystal may be unstable against one.", "The values with spin–orbit coupling rest on a further run, with no atom moved. All the others leave it out.", "The hull is built from a list of measured and predicted phases of these elements, in the same method. Most of those were relaxed by a learned potential and then loosely by DFT, which in a few left the potential's cell as it was.", "In our tests the cohesive energies of 22 transition metals missed by 0.4 eV per atom on average, and a compound carries its elements' errors in proportion.", "The states at the Fermi level are averaged over about 0.1 eV.", "The formation energy is relative to hcp Hf, fcc Rh and hcp Zn.", "Our list of phases has no other structure of this formula, so none was compared."], "values": {"formation_energy_eV_per_atom": -0.535, "energy_above_hull_meV_per_atom": 46, "cohesive_energy_eV_per_atom": 4.22, "band_gap_eV": 0.0, "states_at_fermi_level_per_eV_per_atom": 0.35, "unenhanced_sommerfeld_coefficient_mJ_per_K2_per_mol_of_atoms": 0.83, "density_g_per_cm3": 11.13, "volume_Å3_per_atom": 15.38, "magnetic_order": "none", "formation_energy_with_spin_orbit_eV_per_atom": -0.535, "band_gap_with_spin_orbit_eV": 0.0, "states_at_fermi_level_with_spin_orbit_per_eV_per_atom": 0.35, "dimensions_of_bonding": 3, "is_polar": false, "nearest_neighbours_Å": {"Rh–Zn": 2.64, "Hf–Rh": 2.69}, "neighbours": {"Hf": "4 Rh (2 at 2.69 and 2 at 2.84 Å) and 8 Zn (2 at 2.75, 4 at 2.84 and 2 at 2.90 Å) [anticuboctahedron]", "Rh": "8 Zn (2 at 2.64, 4 at 2.83 and 2 at 2.89 Å) and 4 Hf (2 at 2.69 and 2 at 2.84 Å) [anticuboctahedron]", "Zn": "4 Rh (1 at 2.64, 2 at 2.83 and 1 at 2.89 Å), 4 Zn (2 at 2.66, 1 at 2.71 and 1 at 2.95 Å) and 4 Hf (1 at 2.75, 2 at 2.84 and 1 at 2.90 Å) [anticuboctahedron]"}, "shortest_distances_of_other_pairs_Å": {"Hf–Hf": 3.83, "Rh–Rh": 4.0}, "lowest_mixture_of_other_formulas": [{"formula": "HfRhZn", "space_group": "Cmcm", "share_of_atoms": 0.681, "formation_energy_eV_per_atom": -0.742, "structure_is_from": "Alexandria"}, {"formula": "HfRh2Zn20", "space_group": "Fd-3m", "share_of_atoms": 0.263, "formation_energy_eV_per_atom": -0.242, "structure_is_by_analogy": true}, {"formula": "Hf6Zn23", "space_group": "Fm-3m", "share_of_atoms": 0.055, "formation_energy_eV_per_atom": -0.219, "structure_is_from": "Alexandria"}], "energy_above_that_mixture_meV_per_atom": 46}, "structure": {"origin_choice": 2, "cell": {"a": 4.509, "b": 5.666, "c": 4.815}, "sites": [["Hf", "2a", 0.25, 0.25, 0.1293], ["Rh", "2b", 0.25, 0.75, 0.1759], ["Zn", "4e", 0.25, 0.5105, 0.6466]], "relaxed_in": "r²SCAN", "before_relaxation": {"source": "a calculated one from the Alexandria database", "space_group": "Pmmn", "origin_choice": 2, "cell": {"a": 4.551, "b": 5.704, "c": 4.871}, "sites": [["Hf", "2a", 0.25, 0.25, 0.1279], ["Rh", "2b", 0.25, 0.75, 0.1736], ["Zn", "4e", 0.25, 0.5102, 0.6466]]}}, "notes_on_the_results": {"notes": ["No lower state came from starting with parallel or opposed spins."]}, "run_times": {"relaxation_and_ground_state": ["The learned potential PET-MAD, first guess at the structure, which DFT may not use (8 atoms): 8 s on 4 vCPUs (Intel Xeon).", "r²SCAN single point, 10 runs: from 10 s (8 atoms, 240 k-points, light settings) to 40 s (16 atoms, 120 k-points, spin-polarised, light settings) on 4 vCPUs (AMD EPYC), summing to 3.4 min.", "r²SCAN single point, 2 runs (16 atoms, spin-polarised, light settings): 14 s (128 k-points) and 15 s (120 k-points) on 16 vCPUs (AMD EPYC).", "r²SCAN relaxation, 2 runs (8 atoms): 10 s (300 k-points, 6 steps) and 14 s (756 k-points, 4 steps) on 16 vCPUs (AMD EPYC).", "r²SCAN single point with band energies (8 atoms, 360 k-points, bands at 320 k-points): 9 s on 16 vCPUs (AMD EPYC).", "r²SCAN single point with density of states (8 atoms, 180 k-points, 1,440-point k-mesh for the density of states): 12 s on 16 vCPUs (AMD EPYC).", "r²SCAN+SOC single point with density of states (8 atoms, 180 k-points, 1,440-point k-mesh for the density of states): 25 s on 16 vCPUs (AMD EPYC).", "Together these used 41 vCPU-minutes."]}}